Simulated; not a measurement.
{"formula": "CaMg2Sb2", "space_group": "P-3m1", "property": "electric field gradients and quadrupole couplings", "method": {"name": "r²SCAN+rVV10", "program": "dft", "known_error": "In our tests on 74 crystals, 83 quadrupole couplings of various elements lay typically 10% from the measured ones, and within 25% four times in five, though small ones can be far off."}, "notes": ["The gradients are for atoms at rest. Vzz is the tensor's principal value of largest size. A coupling is the size of eQVzz/h, for the isotope's tabulated quadrupole moment Q (Stone, IAEA, INDC(NDS)-0833, 2021).", "Spin–orbit coupling is left out, which can move the gradients at and beside Sb. In our tests it moved some heavy elements' by next to nothing, and Bi's in Bi₂Se₃ by over half.", "The remaining notes are on the crystal's structure and ground state.", "Without spin–orbit coupling, a narrow gap in r²SCAN+rVV10 of a compound of Sb, Te, Hg or Tl can be too wide as well as too narrow.", "With spin–orbit coupling a gap in r²SCAN+rVV10 is usually too narrow, so it needn't be nearer the real one than the gap without."], "structure": {"cell": {"a": 4.648, "c": 7.523}, "sites": [["Ca", "1a", 0, 0, 0], ["Mg", "2d", "1/3", "2/3", 0.3687], ["Sb", "2d", "1/3", "2/3", 0.7549]], "relaxed_in": "r²SCAN+rVV10", "starting_structure": "a measured one from the Crystallography Open Database"}, "values": {"sites": {"Ca": {"Vzz_1e21_V_per_m2": 0.015, "asymmetry": 0.0, "isotope": "43Ca", "quadrupole_coupling_size_MHz": 0.015, "highest_NQR_line_MHz": 0.003}, "Mg": {"Vzz_1e21_V_per_m2": 0.074, "asymmetry": 0.0, "isotope": "25Mg", "quadrupole_coupling_size_MHz": 0.358, "highest_NQR_line_MHz": 0.107}, "Sb": {"Vzz_1e21_V_per_m2": 1.09, "asymmetry": 0.0, "Vzz_axis": "along c (towards a neighbouring Mg)", "isotope": "121Sb", "quadrupole_coupling_size_MHz": 14.4, "highest_NQR_line_MHz": 4.31}}}, "ground_state": {"method": "r²SCAN+rVV10", "program": "dft", "energy_above_hull_meV_per_atom": 0, "magnetic_order": "none"}, "notes_on_the_results": {"notes": ["By Löwdin's projections, Sb's p orbital along the axis of Vzz holds 1.58 electrons, and the two across it 1.59 each on average. These counts move charge from anions to cations, so they compare only between sites with like neighbours, and to about 0.03 electron. So small an imbalance says little about the gradient."]}, "run_times": {"this_property": ["r²SCAN+rVV10 single point with electric field gradients (5 atoms, 320 k-points): 7 s on 4 vCPUs (Intel Xeon).", "r²SCAN+rVV10 single point (5 atoms, 320 k-points): 13 s on 4 vCPUs (AMD EPYC).", "Together these used 80 vCPU-seconds."]}}